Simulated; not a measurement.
{"formula": "Rb3NpO4(OH)2·H2O", "space_group": "P2_1/c", "property": "refractive index and optical absorption", "method": {"name": "r²SCAN by independent particles, moved to HSE06's gap, without excitons, local fields, phonons or spin–orbit coupling", "program": "dft", "known_error": "In our tests on 54 crystals with direct gaps over 1.2 eV, it missed the refractive index measured below the gap by 3% on average, while Abbe numbers were about a quarter too high, and absorption near the edge was often only half the measured."}, "notes": ["The onsets share the error of HSE06's gap. In our three tests on gaps that end in an empty f level, HSE06 without spin–orbit coupling lay 0 to 1.1 eV above the measured optical gap.", "Coordinates of k are in the reciprocal axes of the conventional cell.", "The remaining notes are on the crystal's structure and ground state.", "Where empty 5f levels set the gap, that in r²SCAN can be far narrower than a hybrid functional's, and we haven't tested it against measurement.", "With spin–orbit coupling a gap in r²SCAN is usually too narrow, so it needn't be nearer the real one than the gap without."], "caution": "Some of these results are doubtful; see the notes after them.", "values": {"refractive_index_at_long_wavelengths": 1.7, "electronic_permittivity": 2.9, "refractive_index_at_589_nm": 1.73, "refractive_index_at_589_nm_by_polarisation": {"nearly perpendicular to the bc plane": 1.67, "along b": 1.72, "at 3° from c": 1.79}, "birefringence_at_long_wavelengths": 0.112, "birefringence_at_589_nm": 0.119, "abbe_number": 35, "onset_of_direct_absorption_at_1_per_μm_eV": 4.57, "onset_above_band_gap_eV": 0.89, "onset_of_direct_absorption_at_10_per_μm_eV": 4.86, "direct_absorption_at_589_nm_per_μm": 0, "efficiency_of_an_ideal_solar_cell_0.5_μm_thick_by_direct_absorption_percent": 0.0}, "structure": {"cell": {"a": 6.446, "b": 11.266, "c": 13.562, "beta": 116.89}, "sites": [["Rb", "4e", 0.0098, 0.2196, 0.2432], ["Rb", "4e", 0.2602, 0.6222, 0.0534], ["Rb", "4e", 0.4607, 0.54, 0.6324], ["Np", "4e", 0.3719, 0.2058, 0.592], ["O", "4e", 0.0482, 0.1652, 0.0098], ["O", "4e", 0.0591, 0.0197, 0.8615], ["O", "4e", 0.1991, 0.1096, 0.6418], ["O", "4e", 0.2593, 0.1162, 0.4588], ["O", "4e", 0.3131, 0.5739, 0.8244], ["O", "4e", 0.4578, 0.6967, 0.4581], ["O", "4e", 0.4904, 0.2089, 0.227], ["H", "4e", 0.0132, 0.1111, 0.0559], ["H", "4e", 0.0816, 0.5409, 0.7084], ["H", "4e", 0.0594, 0.0776, 0.9181], ["H", "4e", 0.2967, 0.513, 0.871]], "relaxed_in": "r²SCAN", "starting_structure": "a calculated one from the Materials Project"}, "ground_state": {"method": "r²SCAN", "program": "dft", "energy_above_hull_meV_per_atom": 0, "magnetic_order": "none"}, "notes_on_the_results": {"notes": ["Every transition is moved up by 1.92 eV, which makes the least direct gap 3.69 eV, as in HSE06. That is also its band gap, to within 0.02 eV.", "The transition across r²SCAN's least direct gap, at the zone-boundary point k = (0.5, 0, 0), is forbidden or nearly so: its Kane energy 2|p|²/m is under 0.01 eV. No transition at that point up to 3.0 eV higher has a mean Kane energy of 1 eV.", "Direct absorption that is under 1 per μm, but can still matter in a thick piece, begins at the least direct gap of 3.69 eV.", "Some polarisation reaches 1 per μm at 4.53 eV, and at 4.63 eV all of them do, a spread of 0.09 eV. The first polarisation lies nearly perpendicular to the bc plane and the last at 4° from c, 90° apart.", "Up to 11 eV, the mean ε₂, smoothed by 0.1 eV, has 6 peaks, of which the lowest in energy and the most prominent are 3.3 at 5.0 eV, 3.9 at 8.0 eV, 2.9 at 9.3 eV and 4.2 at 10.5 eV.", "The shift exceeds the gap that it corrects, so the strength of the absorption near the edge is uncertain. With an empty 5f shell, the real absorption can begin far under HSE06's gap. UO₃'s begins about 1 eV under it (Wei et al., Chem. Sci. 16, 6744, 2025), and uranyl salts absorb from 2.5 eV (Skrodzki et al., Sci. Rep. 8, 11629, 2018), though our HSE06 gives UO₂F₂ a gap of 5.0 eV. If p, d or f levels of Np form a band edge, spin–orbit coupling mixes them, which can brighten a weak or forbidden transition, though not one that parity forbids, and can shrink the spread between polarisations. r²SCAN misplaces the f levels of Np, so the transitions from or to them are unreliable.", "Spin–orbit coupling, which is left out, narrows the least direct gap by 0.37 eV, and may move the onsets by as much.", "The remaining notes are on the crystal's structure and ground state.", "The ground state's band edges weren't searched for again with spin–orbit coupling, so its gap with that may be too wide."]}, "run_times": {"this_property": ["HSE06 single point with band energies (60 atoms, 8 k-points, bands at 4 k-points): 5.8 min on 32 vCPUs (AMD EPYC).", "r²SCAN single point with independent-particle optics, 2 runs (60 atoms, 24 k-points): 49 s (1 k-point for the optics, 134 empty bands) and 13 min (232 empty bands, k·p interpolation between the k-points) on 16 vCPUs.", "Together these used 6.7 vCPU-hours."]}}